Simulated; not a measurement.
{"formula": "AgCu3In4Te8", "space_group": "P1", "property": "surface energy and band edges", "of": {"face": "(1 0 -2)", "terminations": ["AgCu3In4, with 5 Te at 0.82 Å beneath it as cut", "3 Te, with 5 Te at 0.23 Å beneath it as cut"]}, "method": {"name": "r²SCAN+rVV10 on a slab", "program": "dft"}, "notes": ["The cut breaks 2.9 In–Te (2.80 to 2.82 Å), 2.2 Cu–Te (2.57 Å) and 0.7 Ag–Te (2.75 Å) bonds per nm², for the two new faces together.", "The slab's two sides differ, so its energy and stress are their means, and any pair of numbers is in the order of the terminations.", "The slab is bare and stoichiometric. A learned potential (PET-OMat) chose its cut.", "The values leave out spin–orbit coupling.", "The remaining notes are on the crystal's structure and ground state.", "The ground state's two gaps alone don't show whether spin–orbit coupling has inverted the bands.", "r²SCAN+rVV10 puts Cu's and Ag's filled d levels too high, so such a compound's gap is typically 0.6 to 1.1 eV too narrow, and can close.", "With spin–orbit coupling a gap in r²SCAN+rVV10 is usually too narrow, unless the bands are inverted, so it needn't be nearer the real one than the gap without."], "caution": "Some of these results are doubtful; see the notes after them.", "structure": {"cell": {"a": 6.255, "b": 7.669, "c": 11.719, "alpha": 77.33, "beta": 74.52, "gamma": 65.94}, "sites": [["Ag", "1a", 0, 0, 0], ["Cu", "1a", -0.002, 0.5024, 0.4978], ["Cu", "1a", 0.7463, 0.1274, 0.3798], ["Cu", "1a", 0.7517, 0.6254, 0.8675], ["In", "1a", 0.2471, 0.3764, 0.1273], ["In", "1a", 0.2506, 0.8768, 0.6197], ["In", "1a", 0.5002, 0.2561, 0.7444], ["In", "1a", 0.4981, 0.7466, 0.2529], ["Te", "1a", 0.0875, 0.813, 0.4357], ["Te", "1a", 0.1013, 0.3305, 0.9322], ["Te", "1a", 0.3682, 0.2085, 0.5452], ["Te", "1a", 0.4005, 0.6872, 0.0475], ["Te", "1a", 0.6386, 0.064, 0.1994], ["Te", "1a", 0.6573, 0.5658, 0.6828], ["Te", "1a", 0.8674, 0.9218, 0.8163], ["Te", "1a", 0.8731, 0.4206, 0.3301]], "relaxed_in": "r²SCAN+rVV10", "starting_structure": "a calculated one from the Materials Project", "slab": {"atoms": 80, "thickness_A": 18.1, "surface_cell": {"a": 7.67, "b": 17.7, "gamma": 90.0}}}, "values": {"mean_surface_energy_J_per_m2": null, "ionisation_energy_eV": null, "electron_affinity_eV": null}, "ground_state": {"method": "r²SCAN+rVV10", "program": "dft", "energy_above_hull_meV_per_atom": 2, "magnetic_order": "none"}, "notes_on_the_results": {"notes": ["As cut, the slab seems to have an electric field inside, from a polar cut or from charge that passes between its sides, and it wasn't relaxed. Another termination of this face needn't have one. Such a field tilts a slab's levels, and makes its energy depend on its thickness. So its figures are unreliable, and none is given as a value."], "on_the_method": {"known_error": "None applies, since it gives no value."}}, "run_times": {"this_property": ["The learned potential PET-OMat, first guess at the structure, which DFT may not use (16 atoms): 7 s on 4 vCPUs (AMD EPYC).", "The learned potential PET-OMat, screening and relaxations of candidate slabs, 5 runs (at most 128 atoms): from 87 s (1 face) to 6.0 min (20 faces) on 16 vCPUs (AMD EPYC), summing to 13 min.", "r²SCAN+rVV10 single point, 31 runs: from 21 s (16 atoms, 80 k-points) to 12 min (128 atoms, 15 k-points, cell with vacuum) on 16 vCPUs, summing to 1.7 h.", "r²SCAN+rVV10 single point, 2 runs (16 atoms): 85 s (64 k-points) and 2.5 min (96 k-points) on 4 vCPUs (Intel Xeon).", "r²SCAN+rVV10 relaxation in a fixed cell, 8 runs (cell with vacuum): from 73 s (48 atoms, 6 k-points, 5 steps) to 6.7 min (128 atoms, 4 k-points, 7 steps) on 16 vCPUs (AMD EPYC), summing to 27 min.", "r²SCAN+rVV10 single point with band energies, 6 runs: from 15 s (16 atoms, 40 k-points, bands at 1 k-point) to 11 min (128 atoms, 6 k-points, bands at 10 k-points, cell with vacuum) on 16 vCPUs (AMD EPYC), summing to 33 min.", "HSE06 single point with band energies (16 atoms, 32 k-points, bands at 3 k-points): 53 s on 32 vCPUs (AMD EPYC).", "HSE06 single point (16 atoms, 32 k-points): 6.6 min on 32 vCPUs (AMD EPYC).", "HSE06 single point, 2 runs (48 atoms, 6 k-points, cell with vacuum): 9.2 to 15 min each on 16 vCPUs.", "Together these used 58 vCPU-hours.", "These runs were for 8 cuts of its faces together."]}}